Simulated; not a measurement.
{"series": "Al(CH3)3* + TiI4* → Al(CH3)3I* + TiI3*, on the clean faces of conductors", "what_changes": "the face", "about": "These values are gathered from the members' own records, and the series may have further members that aren't given here. A pair of members is compared in the methods that have both. The methods disagree on it if two put it in opposite orders, each by more than any stated margin, and it's otherwise too close to tell if one is within that margin. Signs are counted likewise. A percentage is null where the mean size is within the margin. Agreement between methods doesn't show that they're right.", "quantities": [{"quantity": "the reaction's energy, in eV", "methods_and_checks": ["Plane-wave PAW DFT. rev-vdW-DF2 made the structures and vibrations, from starts that learned potentials proposed, and r²SCAN+rVV10, optB88-vdW and RPBE are single points on those structures. optB88-vdW is close kin to rev-vdW-DF2, so their agreement shows little, and RPBE has no dispersion, so it binds large fragments too weakly. A star marks what is adsorbed. Each fragment is alone in its cell on a clean face, where a film that grows is crowded and rough. Energies are electronic, with no zero-point energy unless they say so. Against 9 binding energies of H, O and small molecules on Ru, Rh and Ir, derived from measurements, the mean absolute error was 0.33 eV (29% of the mean size) in rev-vdW-DF2, 0.49 (43%) in r²SCAN+rVV10, 0.33 (29%) in optB88-vdW and 0.29 (25%) in RPBE. In rev-vdW-DF2, all of them were too strong. RPBE's error is mostly that of NH₃ and two alkanes, which it binds too weakly or not at all. In rev-vdW-DF2, 7 differences between them of over 0.2 eV (0.61 on average) were 25% off, and 100% had the right sign. So rev-vdW-DF2 missed our pass mark (0.2 eV and 25%, with differences under 50% off and 85% right in sign). Trends between faces are barely tested. No measured case had a halogen, a precursor or a large ligand, or was on Mo or a compound. In all 26 whole reactions that were checked against tabulated enthalpies (of metal halides, carbonyls and RuO₄), all four methods put the way from the gaseous precursor to the film too far uphill, by a mean 1.6 to 1.9 eV a molecule (47% to 57% of the mean size). Their spread doesn't show this error, and how it's shared among the steps is unknown."], "members": [{"member": "Al₃Ti(110)", "note": "TiI4* has a moment in r²SCAN+rVV10 that differs from rev-vdW-DF2's by over 2 μB, so that energy may include the slab's own magnetism.", "rev-vdW-DF2": 0.27, "r²SCAN+rVV10": 0.47, "optB88-vdW": 0.14, "RPBE": -0.08}, {"member": "γ-TiAl(110)", "note": "TiI4* is taken as it lands from the gas, with no full bond from its Ti to the slab. A form with one may be much lower, and may be the one in which it lands on another face. TiI4* has a moment, but r²SCAN+rVV10 would make the whole slab a magnet. So that method ran without spin, and its energy includes rev-vdW-DF2's change with spin, of -0.06 eV. TiI4* has a moment in RPBE that differs from rev-vdW-DF2's by over 2 μB, so that energy may include the slab's own magnetism. ", "rev-vdW-DF2": -1.13, "r²SCAN+rVV10": -1.13, "optB88-vdW": -1.12, "RPBE": -1.01}]}, {"quantity": "the barrier, as the rise from the reactants to the highest of them, the top and the products, in eV"}]}